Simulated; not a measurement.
{"formula": "Ta2W2O11", "space_group": "R-3m", "property": "spin–orbit splittings at the band edges", "method": {"name": "r²SCAN with spin–orbit coupling", "program": "dft", "known_error": "In our tests on 11 semiconductors with no atom heavier than tellurium, r²SCAN's split-off energies were typically 5% under the measured ones (in Carrier and Wei, arXiv:cond-mat/0403409), while its gaps are usually too narrow, and its spin splittings have had only one test against measurement (Sakano et al., arXiv:1205.3005)."}, "notes": ["The bands, and so the gap, were made self-consistent with spin–orbit coupling, with no atom moved.", "The crystal has an inversion, which with time reversal keeps every level twofold, so no band's spins are split.", "Coordinates of k are in the reciprocal axes of the conventional cell.", "The remaining notes are on the crystal's structure and ground state.", "In a wide-gap oxide of Ti, V, Nb, Ta, Mo or W, the gap in r²SCAN+rVV10 is typically 0 to 15% below the measured edge of absorption, by our tests.", "With spin–orbit coupling a gap in r²SCAN+rVV10 is usually too narrow, so it needn't be nearer the real one than the gap without."], "structure": {"cell": {"a": 5.644, "c": 24.98}, "sites": [["Ta", "6c", 0, 0, 0.1271], ["W", "6c", 0, 0, 0.3843], ["O", "6c", 0, 0, 0.3153], ["O", "9d", 0.5, 0, 0.5], ["O", "18h", 0.1611, 0.8389, 0.0754]], "relaxed_in": "r²SCAN+rVV10", "starting_structure": "a calculated one from the Open Quantum Materials Database"}, "values": {"r²SCAN_gap_without_the_coupling_eV": 3.37, "r²SCAN_gap_with_the_coupling_eV": 3.21, "valence_top_at": "zone-boundary point k = (0, 0, 1.5)", "conduction_bottom_at": "Γ", "valence_spin_splitting_meV": 0, "valence_spin_splitting_coefficient_α_eV_Å": 0, "conduction_spin_splitting_meV": 0, "conduction_spin_splitting_coefficient_α_eV_Å": 0}, "ground_state": {"method": "r²SCAN+rVV10", "program": "dft", "energy_above_hull_meV_per_atom": 58, "magnetic_order": "none"}, "notes_on_the_results": {"notes": ["Without the coupling, the valence edge at the zone-boundary point k = (0, 0, 1.5) has three levels within 20 meV. With it, the second pair of levels there lies 17 meV lower than the first, and the third 31 meV lower. The closest fit to one threefold level has a split-off energy of 18 meV. That doesn't count as a value, since unrelated levels can fit so small an energy by chance.", "Without the coupling, the conduction edge isn't a threefold level that lies clear of the other bands, so it gets no split-off energy."]}, "run_times": {"this_property": ["r²SCAN single point, 2 runs (15 atoms): 7 s (49 k-points) and 18 s (196 k-points) on 4 vCPUs.", "r²SCAN single point with band energies, 2 runs (15 atoms, 49 k-points): 5 s (bands at 12 k-points) and 20 s (bands at 35 k-points) on 4 vCPUs.", "r²SCAN+SOC single point with band energies (15 atoms, 49 k-points, with a search for the band edges): 53 s on 16 vCPUs (AMD EPYC).", "Together these used 17 vCPU-minutes."]}}